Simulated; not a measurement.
{"material": "LiIr3", "structure_type": "space group Imm2", "space_group": "Imm2 (44)", "method": "Plane-wave PAW DFT, on a perfect, fully ordered crystal. r²SCAN, PBEsol and RPBE each relaxed it at 0 K within its space group, and searched its primitive cell for a lower electronic or magnetic state. Each keeps its own lattice. The main method is r²SCAN, whose lattice and moments any further method takes, with no such search. Spin–orbit coupling is left out unless it's named. Each film or square line is a flawless single crystal at 295 K, with the bulk's bands, and with walls that are assumed to scatter every electron diffusely. Grain boundaries, liners, surface states and confinement are left out, so the narrowest widths only show that model's limit. It's solved in the relaxation-time approximation, in which each state takes the transport time of the nearest patch of the Fermi surface in the bulk's full Boltzmann solution for scattering by phonons. A mean is over 192 evenly spread orientations, as for long grains in series.", "lab_check": "This model passed its lab check on elemental metals' films. With diffuse faces the main method differed from 16 measured rises in resistivity of thin single-crystal films, of 6 elemental metals and nearly all from one laboratory, by 39% on average (12 too low), where our limit for passing is 50%, and gave about half of the one magnet's. It differed from 12 less certain values by a factor of 1.5 on average. An earlier study of this model missed a stricter limit on more films. Lines are unchecked. No compound has a firm check.", "conventional_cell_by_method": {"r²SCAN": {"a_A": 2.6765, "b_A": 8.7035, "c_A": 4.6707}, "PBEsol": {"a_A": 2.6658, "b_A": 8.6675, "c_A": 4.6538}, "RPBE": {"a_A": 2.7066, "b_A": 8.8082, "c_A": 4.7284}}, "primitive_cell_in_r²SCAN": {"vectors_A": [[-1.3383, 4.3517, 2.3354], [1.3383, -4.3517, 2.3354], [1.3383, 4.3517, -2.3354]], "fractional_sites": [["Li", 0.9999, 0.9999, 0.0], ["Ir", 0.5164, 0.0164, 0.5], ["Ir", 0.565, 0.3247, 0.2403], ["Ir", 0.0844, 0.3247, 0.7597]]}, "largest_difference_from_a_fuller_solution_on_the_Cartesian_axes_at_5_to_20_nm_percent": {"r²SCAN": 1.9, "PBEsol": 1.4, "RPBE": 2.0, "r²SCAN with spin–orbit coupling": 1.3}, "widths_nm": [2, 3, 4, 5, 7, 10, 15, 20, 30, 50], "mean_resistivity_uohm_cm": {"r²SCAN": {"bulk": 16.3, "film": [37.7, 31.0, 27.5, 25.3, 22.7, 20.7, 19.2, 18.4, 17.7, 17.1], "line": [60.2, 45.7, 38.3, 33.9, 28.8, 24.9, 21.9, 20.4, 19.0, 17.9]}, "PBEsol": {"bulk": 16.9, "film": [38.2, 31.6, 28.0, 25.8, 23.3, 21.3, 19.8, 19.0, 18.3, 17.7], "line": [60.4, 46.0, 38.8, 34.3, 29.2, 25.4, 22.5, 21.0, 19.6, 18.5]}, "RPBE": {"bulk": 18.8, "film": [41.0, 34.0, 30.3, 28.0, 25.3, 23.3, 21.7, 20.9, 20.2, 19.6], "line": [63.8, 48.9, 41.4, 36.8, 31.5, 27.5, 24.5, 23.0, 21.5, 20.4]}, "r²SCAN with spin–orbit coupling": {"bulk": 20.7, "film": [44.9, 37.3, 33.2, 30.7, 27.8, 25.6, 23.8, 23.0, 22.2, 21.5], "line": [69.9, 53.6, 45.3, 40.3, 34.5, 30.2, 26.9, 25.2, 23.6, 22.4]}}, "least_and_most_of_the_orientations_tried_in_r²SCAN_uohm_cm": {"film": {"5 nm": [11.2, 33.5], "10 nm": [10.2, 28.2], "20 nm": [9.57, 25.4]}, "line": {"5 nm": [13.6, 43.7], "10 nm": [11.4, 32.9], "20 nm": [10.2, 27.8]}}, "by_top_face_in_r²SCAN_uohm_cm": {"(001), with the current along [100]": {"film": {"5 nm": 11.2, "10 nm": 10.2, "20 nm": 9.57}, "line": {"5 nm": 13.6, "10 nm": 11.4, "20 nm": 10.2}}, "(001), with the current at right angles to [100]": {"film": {"5 nm": 32.3, "10 nm": 27.6, "20 nm": 25.1}, "line": {"5 nm": 42.6, "10 nm": 32.9, "20 nm": 27.8}}, "(100), with the current along [001]": {"film": {"5 nm": 26.9, "10 nm": 21.8, "20 nm": 19.4}, "line": {"5 nm": 33.1, "10 nm": 24.8, "20 nm": 20.8}}, "(100), with the current at right angles to [001]": {"film": {"5 nm": 33.5, "10 nm": 28.2, "20 nm": 25.4}, "line": {"5 nm": 42.6, "10 nm": 32.9, "20 nm": 27.8}}, "(010), with the current along [100]": {"film": {"5 nm": 11.5, "10 nm": 10.3, "20 nm": 9.63}, "line": {"5 nm": 13.6, "10 nm": 11.4, "20 nm": 10.2}}, "(010), with the current at right angles to [100]": {"film": {"5 nm": 22.8, "10 nm": 20.2, "20 nm": 18.7}, "line": {"5 nm": 33.1, "10 nm": 24.8, "20 nm": 20.8}}, "(110), with the current along [001]": {"film": {"5 nm": 26.8, "10 nm": 21.8, "20 nm": 19.4}, "line": {"5 nm": 33.6, "10 nm": 25.0, "20 nm": 21.0}}, "(110), with the current at right angles to [001]": {"film": {"5 nm": 33.3, "10 nm": 27.4, "20 nm": 24.4}, "line": {"5 nm": 42.4, "10 nm": 32.0, "20 nm": 26.6}}, "(101), with the current along [11-1]": {"film": {"5 nm": 30.6, "10 nm": 25.8, "20 nm": 23.2}, "line": {"5 nm": 42.4, "10 nm": 31.2, "20 nm": 25.7}}, "(101), with the current at right angles to [11-1]": {"film": {"5 nm": 26.3, "10 nm": 22.0, "20 nm": 19.6}, "line": {"5 nm": 35.7, "10 nm": 26.3, "20 nm": 21.6}}, "(011), with the current along [100]": {"film": {"5 nm": 11.5, "10 nm": 10.3, "20 nm": 9.61}, "line": {"5 nm": 13.7, "10 nm": 11.5, "20 nm": 10.2}}, "(011), with the current at right angles to [100]": {"film": {"5 nm": 33.0, "10 nm": 27.0, "20 nm": 24.1}, "line": {"5 nm": 43.7, "10 nm": 32.3, "20 nm": 26.7}}, "(111), with the current along [10-1]": {"film": {"5 nm": 23.6, "10 nm": 19.6, "20 nm": 17.3}, "line": {"5 nm": 28.7, "10 nm": 22.2, "20 nm": 18.6}}, "(111), with the current at right angles to [10-1]": {"film": {"5 nm": 33.4, "10 nm": 27.7, "20 nm": 24.7}, "line": {"5 nm": 42.9, "10 nm": 32.4, "20 nm": 27.1}}}, "mean_resistivity_of_a_10_nm_line": {"range_across_methods_as_percent_of_their_mean": 20.0, "over_copper's_in_the_same_functional": {"r²SCAN": 3.06, "PBEsol": 3.17, "RPBE": 3.17, "r²SCAN with spin–orbit coupling": 3.72}}, "mean_resistivity_of_a_5_nm_line": {"range_across_methods_as_percent_of_their_mean": 18.0, "over_copper's_in_the_same_functional": {"r²SCAN": 2.34, "PBEsol": 2.39, "RPBE": 2.38, "r²SCAN with spin–orbit coupling": 2.78}}, "run_times": ["relaxation of the crystal, with no result as it ran out of memory, 3 runs: 191 to 382 s each on 32 vCPUs (AMD EPYC).", "r²SCAN relaxation of the crystal, with a search for lower electronic states, in the DFT code (4 atoms): 103 s on one H100.", "PBEsol relaxation of the crystal, with a search for lower electronic states, in the DFT code (4 atoms): 58 s on one H100.", "RPBE relaxation of the crystal, with a search for lower electronic states, in the DFT code (4 atoms): 84 s on one H100.", "r²SCAN phonons and phonon-limited resistivity, in the DFT code (4 atoms): 546 s on one H100.", "PBEsol phonons and phonon-limited resistivity, in the DFT code (4 atoms): 2,164 s on 32 vCPUs (Intel Xeon).", "RPBE phonons and phonon-limited resistivity, in the DFT code (4 atoms): 6,575 s on 32 vCPUs (Intel Xeon).", "r²SCAN with spin–orbit coupling phonons and phonon-limited resistivity, in the DFT code, in which at least one calculation stopped for want of memory: 41,724 s on 32 vCPUs (AMD EPYC).", "r²SCAN with spin–orbit coupling phonons and phonon-limited resistivity, in the DFT code (4 atoms): 4,550 s on one H100."]}